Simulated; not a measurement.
{"formula": "Cs3Pu3SbS8", "space_group": "R-3m", "property": "Bader charges", "method": {"name": "r²SCAN+rVV10, with Bader's analysis of the density", "program": "our DFT code", "known_error": "In our tests on over 100 crystals, our DFT code's and VASP's mean charges of an element differed by 0.01 e in the median, and by about 0.3 e at most, in perchlorates, where our DFT code's match a calculation with all the electrons."}, "notes": ["Sites are numbered by element in the order of the structure's list, and are given only where an element's atoms differ by 0.05 e or more.", "A Bader charge is not an oxidation state: in a salt it's usually smaller, and in an alloy it also counts how the atoms share the space.", "Our own script averages the atoms' charges, and gives any maximum of the density on a bond between two like atoms of a non-metal or metalloid to those atoms.", "Electrons between the atoms, as in an electride, count as an atom's unless the density has a maximum there.", "The values leave out spin–orbit coupling.", "The remaining notes are on the crystal's structure and ground state.", "A partly filled 5f shell has several states in r²SCAN, and a calculation can end in one that is up to 0.1 eV per atom above the lowest, with another gap and another ranking of the magnetic orders.", "r²SCAN+rVV10 can give a metal moments that are too large, or that the real one lacks, and can choose the wrong order."], "caution": "The crystal's structure or ground state is in some doubt; see the notes after the results.", "values": {"mean_charges_e": {"Cs": 0.81, "Pu": 1.89, "Sb": 1.3, "S": -1.17}, "charges_of_unlike_sites_e": {"S1": -1.26, "S2": -1.15}, "mean_basin_volumes_Å3": {"Cs": 37.2, "Pu": 20.2, "Sb": 20.3, "S": 32.1}}, "structure": {"cell": {"a": 8.18, "c": 24.177}, "sites": [["Cs", "9d", 0.5, 0, 0.5], ["Pu", "9e", 0.5, 0, 0], ["Sb", "3a", 0, 0, 0], ["S", "6c", 0, 0, 0.2723], ["S", "18h", 0.1671, 0.8329, 0.6075]], "relaxed_in": "r²SCAN+rVV10", "starting_structure": "a calculated one from the Alexandria database"}, "ground_state": {"method": "r²SCAN+rVV10", "program": "our DFT code", "energy_above_hull_meV_per_atom": 23, "magnetic_order": "ferromagnetic", "kind_of_order_is_decided_in_this_method": false}, "notes_on_the_results": {"notes": ["The basins leave out 4% of the cell, where the density is under 0.001 electrons per bohr³.", "The remaining notes are on the crystal's structure and ground state.", "The ground state's moments on plutonium are the spins alone, without the orbital moments that spin–orbit coupling brings. The real moments on plutonium, and their order, may be quite different, or they may vanish.", "The magnetic order is undecided, since the lowest states are too close to rank with confidence.", "The ground state's Fermi level lies less than 0.1 eV below a gap of about 0.4 eV, with 1 hole between them for every 15 atoms. r²SCAN puts the filled 5f levels of plutonium too high and the empty ones too low, which can close a gap, and then makes its magnetic order unreliable."]}, "run_times": {"this_property": ["Our DFT code, r²SCAN+rVV10 single point with Bader charges (15 atoms, 200 k-points, spin-polarised): 1.7 min on 16 vCPUs (Intel Xeon)."]}}